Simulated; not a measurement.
{"fragment": "CH2CCCHCHCH", "formula": "C6H5", "face": "Rh(211)", "about": "Part of a network of reactions for the thermal atomic layer deposition of Rh on itself. The slab was cut from the crystal at rev-vdW-DF2's lattice (a = 3.811 Å), and is 8.4 Å thick, with its lowest 50% of atoms held. It has (111) terraces three atoms wide, between (100) steps. In rev-vdW-DF2's tests of this slab with Cl, CO and an adatom, a finer k-mesh than the energies' moved an energy of adsorption by up to 0.02 eV (1.3%), a wider cell (where the site was the same) by 0.006 eV (0.4%), and more held layers by 0.03 eV (1.7%), where the percentages are of those energies' mean size. The clean slab has no moment in rev-vdW-DF2, but r²SCAN+rVV10 has a magnetic state that is 2 meV an atom lower, which isn't used.", "method": "Plane-wave PAW DFT. rev-vdW-DF2 made the structures and vibrations, from starts that learned potentials proposed, and r²SCAN+rVV10, optB88-vdW and RPBE are single points on those structures. optB88-vdW is close kin to rev-vdW-DF2, so their agreement shows little, and RPBE has no dispersion, so it binds large fragments too weakly. A star marks what is adsorbed. Each fragment is alone in its cell on a clean face, where a film that grows is crowded and rough. Energies are electronic, with no zero-point energy unless they say so. The slab is Rh72, with its lowest 36 atoms held, in a cell of 1.07 nm² by 25 Å, with a dipole correction. Its k-mesh is 2×2 shifted for structures and 3×3 for energies, which are extrapolated from a Gaussian smearing of 0.2 eV. Each energy had a search for lower electronic states. rev-vdW-DF2's also tested for a magnet, and the other methods have spin only where it found one. Free molecules and solids were relaxed in rev-vdW-DF2 too, in cells and meshes of their own, and each method has one cutoff for them and the slab. Atoms count as bonded within 1.22 times the sum of their covalent radii plus 0.1 Å, and hollows of different stacking aren't told apart. Wavenumbers are with the slab held still, so by the reduced mass the stretch of a bond to one of its atoms is too low, by up to about half where that atom is much the lighter.", "search": "The learned potential PET-MAD relaxed 112 starts, which were made by docking it at random sites. It then tried 96 changes to the lowest. Another learned potential relaxed 144 more starts. DFT relaxed 5 of the proposed structures.", "known_errors": ["Against 9 binding energies of H, O and small molecules on Ru, Rh and Ir, derived from measurements, the mean absolute error was 0.33 eV (29% of the mean size) in rev-vdW-DF2, 0.49 (43%) in r²SCAN+rVV10, 0.33 (29%) in optB88-vdW and 0.29 (25%) in RPBE. In rev-vdW-DF2, all of them were too strong. RPBE's error is mostly that of NH₃ and two alkanes, which it binds too weakly or not at all. In rev-vdW-DF2, 7 differences between them of over 0.2 eV (0.61 on average) were 25% off, and 100% had the right sign. So rev-vdW-DF2 missed our pass mark (0.2 eV and 25%, with differences under 50% off and 85% right in sign). Trends between faces are barely tested. No measured case had a halogen, a precursor or a large ligand, or was on Mo or a compound.", "A random 75 early fragments were searched again, about three times as hard and from another seed. In rev-vdW-DF2 that found a state over 0.1 eV lower (3% of a mean formation energy) in 6 of them, by at most 0.8 eV. The larger ones among them had had about 50 to 65 starts on PET-MAD, where later ones have 112."], "first_starts_that_became_something_else_on_PET-MAD": {"CH2CCCHCHC* + H*": 2, "cyclo[C(CH2)CCHCHCH]*": 2, "CH2CCCCHCH* + H*": 1}, "formation_energy_eV": {"reaction": "6 CH4(g) → CH2CCCHCHCH* + 9.5 H2(g)", "rev-vdW-DF2": 5.11, "r²SCAN+rVV10": 5.59, "optB88-vdW": 5.32, "RPBE": 7.62, "range": "2.51 eV, 42% of their mean size (0.48 eV without RPBE)", "signs": "agree"}, "in_rev-vdW-DF2": {"bonded": "C to 2 Rh (×3); C to 1 Rh (×3)", "bonds_to_the_slab_Å": {"C1–Rh(s)": [2.07, 2.08], "C3–Rh(s)": [2.28], "C5–Rh(s)": [2.18], "C7–Rh(s)": [2.0, 2.12], "C8–Rh(s)": [2.03, 2.16], "C9–Rh(s)": [2.16]}, "own_bonds_Å": {"C1–C3": 1.47, "C3–C5": 1.46, "C5–C7": 1.43, "C7–C8": 1.43, "C8–C9": 1.42}, "bader_charge_e": -0.66, "bader_charges_e": {"C1": -0.24, "C3": -0.07, "C5": -0.06, "C7": -0.19, "C8": -0.18, "C9": -0.1}, "work_function_eV": {"clean": 5.15, "with_it": 4.57}, "d_band_centre_of_the_bonded_atoms_when_clean_eV": -1.75, "largest_move_of_a_slab_atom_Å": 0.16, "wavenumbers_cm-1": "147 213 253 283 306 332 371 407 420 455 492 600 634 678 718 779 852 870 892 957 1030 1114 1168 1179 1301 1321 1386 1420 2649 2976 2978 3001 3076", "poses_and_their_eV_above_it_on_the_structures_mesh": [["C to 2 Rh (×3); C to 1 Rh (×3)", 0.0], ["C to 2 Rh (×3); C to 1 Rh (×3)", 0.03], ["C to 2 Rh (×3); C to 1 Rh (×3)", 0.14], ["C to 2 Rh (×3); C to 1 Rh (×3)", 0.19], ["C to 2 Rh (×2); C to 1 Rh (×3); C to 3 Rh", 0.31]], "structure_Å": "C1 0.00 0.00 0.51; H2 0.98 -0.28 1.00; C3 -1.09 -0.53 1.34; H4 -0.77 -1.06 2.25; C5 -2.38 0.13 1.47; H6 -2.86 0.08 2.46; C7 -2.89 1.06 0.50; C8 -3.98 1.98 0.58; C9 -4.93 2.19 1.62; H10 -4.82 1.62 2.56; H11 -5.43 3.15 1.71; Rh(s) -0.17 -0.75 -1.41; Rh(s) 0.17 1.77 -0.57; Rh(s) -1.56 -2.37 0.07; Rh(s) -3.73 -0.84 0.05; Rh(s) -2.25 1.01 -1.40; Rh(s) -4.33 2.71 -1.28; Rh(s) -5.82 0.95 0.10"}, "run_times": ["a search for a fragment's poses with the learned potential PET-MAD (83 atoms): 791 s on 16 vCPUs (AMD EPYC).", "relaxations with a learned potential, and not DFT (83 atoms): 31 s on one shared H100.", "rev-vdW-DF2 relaxation of a slab, 6 runs (72 to 83 atoms): 34 to 276 s each on 16 vCPUs (AMD EPYC, Intel Xeon).", "rev-vdW-DF2 single point on a slab, with a search for lower electronic states, 3 runs (72 to 83 atoms): 25 to 623 s each on 16 vCPUs (AMD EPYC, Intel Xeon).", "r²SCAN+rVV10 single point on a slab, with a search for lower electronic states, 2 runs (72 to 83 atoms): 122 to 291 s each on 16 vCPUs (AMD EPYC, Intel Xeon).", "optB88-vdW single point on a slab, with a search for lower electronic states, 2 runs (72 to 83 atoms): 38 to 154 s each on 16 vCPUs (AMD EPYC, Intel Xeon).", "RPBE single point on a slab, with a search for lower electronic states, 2 runs (72 to 83 atoms): 29 to 45 s each on 16 vCPUs (AMD EPYC).", "rev-vdW-DF2 force constants of an adsorbate by finite differences in the DFT code, 2 runs (83 atoms): 684 to 1,677 s each on 16 vCPUs (AMD EPYC, Intel Xeon)."]}